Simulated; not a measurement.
{"formula": "Ba2MoO3F4", "space_group": "Cc", "property": "Raman spectrum", "method": {"name": "harmonic modes at Γ, from force constants, Born charges and Raman tensors by perturbation theory in r²SCAN, with Placzek's formula for a powder's areas at 532 nm and 300 K, off resonance", "program": "The DFT code, with our own scripts for the modes, their symmetries and their areas", "known_error": "In our tests on 40 insulators, half of 110 measured Raman lines were met within 1.4%, and nine in ten within 7%; the line of largest area was the one that is measured strongest in 8 of 10 crystals (whose spectra we took from memory), and no efficiency was set against a measured one."}, "notes": ["Strongest means of largest area. Widths aren't calculated, and a narrow line may stand taller.", "Only a few kinds of bond are examined in naming a mode's motion, so it may also stretch others.", "Polar modes are given at their transverse frequencies, with only the Raman area that is scattered within about 15 cm⁻¹ of those. Their longitudinal and oblique waves scatter at other frequencies, and are left out of the lines, the total and the shares.", "Stability away from Γ wasn't calculated.", "The remaining notes are on the crystal's structure and ground state.", "In a wide-gap oxide of Ti, V, Nb, Ta, Mo or W, the gap in r²SCAN is typically 0 to 15% below the measured edge of absorption, by our tests."], "caution": "Some of these results are doubtful; see the notes after them.", "values": {"lines_allowed_by_symmetry": 57, "strongest_line_cm-1": 928, "strongest_line_percent_of_area": 16, "strongest_line_efficiency_1e-9_per_cm_per_sr": 190, "total_efficiency_1e-9_per_cm_per_sr": 1200, "lines": [{"frequency_cm-1": 59, "symmetry": "A′", "area_percent_of_strongest": 25, "kinetic_energy_and_motion": "Ba 54%, Mo 21%, F 19%"}, {"frequency_cm-1": 66, "symmetry": "A″", "area_percent_of_strongest": 6, "kinetic_energy_and_motion": "Ba 65%, F 17%"}, {"frequency_cm-1": 74, "symmetry": "A″", "area_percent_of_strongest": 1, "kinetic_energy_and_motion": "Ba 83%"}, {"frequency_cm-1": 77, "symmetry": "A′", "area_percent_of_strongest": 7, "kinetic_energy_and_motion": "Ba 83%"}, {"frequency_cm-1": 84, "symmetry": "A′", "area_percent_of_strongest": 3, "kinetic_energy_and_motion": "Ba 66%, Mo 18%"}, {"frequency_cm-1": 90, "symmetry": "A″", "area_percent_of_strongest": "<1", "kinetic_energy_and_motion": "Ba 77%"}, {"frequency_cm-1": 94, "symmetry": "A″", "area_percent_of_strongest": 1, "kinetic_energy_and_motion": "Ba 58%, O 18%, F 16%"}, {"frequency_cm-1": 95, "symmetry": "A′", "area_percent_of_strongest": 4, "kinetic_energy_and_motion": "Ba 92%"}, {"frequency_cm-1": 103, "symmetry": "A″", "area_percent_of_strongest": 9, "kinetic_energy_and_motion": "Ba 63%"}, {"frequency_cm-1": 105, "symmetry": "A′", "area_percent_of_strongest": 23, "kinetic_energy_and_motion": "Ba 44%, Mo 23%, F 22%"}, {"frequency_cm-1": 114, "symmetry": "A″", "area_percent_of_strongest": 9, "kinetic_energy_and_motion": "F 55%, Ba 34%"}, {"frequency_cm-1": 121, "symmetry": "A″", "area_percent_of_strongest": 3, "kinetic_energy_and_motion": "Ba 46%, O 31%, F 21%"}, {"frequency_cm-1": 128, "symmetry": "A′", "area_percent_of_strongest": "<1", "kinetic_energy_and_motion": "Ba 82%, F 15%"}, {"frequency_cm-1": 134, "symmetry": "A″", "area_percent_of_strongest": 4, "kinetic_energy_and_motion": "Ba 74%"}, {"frequency_cm-1": 139, "symmetry": "A′", "area_percent_of_strongest": 4, "kinetic_energy_and_motion": "F 63%"}, {"frequency_cm-1": 141, "symmetry": "A′", "area_percent_of_strongest": 4, "kinetic_energy_and_motion": "O 33%, F 29%, Mo 28%"}, {"frequency_cm-1": 145, "symmetry": "A″", "area_percent_of_strongest": 5, "kinetic_energy_and_motion": "F 68%"}, {"frequency_cm-1": 151, "symmetry": "A″", "area_percent_of_strongest": 2, "kinetic_energy_and_motion": "F 50%, O 22%, Mo 20%"}, {"frequency_cm-1": 152, "symmetry": "A′", "area_percent_of_strongest": 6, "kinetic_energy_and_motion": "F 67%, Ba 15%"}, {"frequency_cm-1": 170, "symmetry": "A″", "area_percent_of_strongest": 5, "kinetic_energy_and_motion": "F 70%"}, {"frequency_cm-1": 170, "symmetry": "A′", "area_percent_of_strongest": 13, "kinetic_energy_and_motion": "F 87%"}, {"frequency_cm-1": 179, "symmetry": "A′", "area_percent_of_strongest": 22, "kinetic_energy_and_motion": "F 77%"}, {"frequency_cm-1": 185, "symmetry": "A″", "area_percent_of_strongest": 5, "kinetic_energy_and_motion": "F 79%"}, {"frequency_cm-1": 186, "symmetry": "A′", "area_percent_of_strongest": 29, "kinetic_energy_and_motion": "O 51%, F 41%"}, {"frequency_cm-1": 195, "symmetry": "A′", "area_percent_of_strongest": 7, "kinetic_energy_and_motion": "F 78%"}, {"frequency_cm-1": 202, "symmetry": "A″", "area_percent_of_strongest": 14, "kinetic_energy_and_motion": "F 68%, Mo 16%"}, {"frequency_cm-1": 205, "symmetry": "A′", "area_percent_of_strongest": 33, "kinetic_energy_and_motion": "F 75%, O 16%"}, {"frequency_cm-1": 209, "symmetry": "A″", "area_percent_of_strongest": 10, "kinetic_energy_and_motion": "F 72%, O 16%"}, {"frequency_cm-1": 214, "symmetry": "A′", "area_percent_of_strongest": 34, "kinetic_energy_and_motion": "F 56%, O 35%"}, {"frequency_cm-1": 215, "symmetry": "A″", "area_percent_of_strongest": 10, "kinetic_energy_and_motion": "F 85%"}, {"frequency_cm-1": 228, "symmetry": "A′", "area_percent_of_strongest": 8, "kinetic_energy_and_motion": "F 58%, O 39%"}, {"frequency_cm-1": 230, "symmetry": "A″", "area_percent_of_strongest": "<1", "kinetic_energy_and_motion": "F 85%"}, {"frequency_cm-1": 241, "symmetry": "A′", "area_percent_of_strongest": 8, "kinetic_energy_and_motion": "F 86%"}, {"frequency_cm-1": 246, "symmetry": "A″", "area_percent_of_strongest": 8, "kinetic_energy_and_motion": "F 47%, O 46%"}, {"frequency_cm-1": 250, "symmetry": "A′", "area_percent_of_strongest": 20, "kinetic_energy_and_motion": "O 73%, F 22%"}, {"frequency_cm-1": 267, "symmetry": "A″", "area_percent_of_strongest": 3, "kinetic_energy_and_motion": "F 64%, O 25%"}, {"frequency_cm-1": 270, "symmetry": "A′", "area_percent_of_strongest": 6, "kinetic_energy_and_motion": "F 68%, O 21%"}, {"frequency_cm-1": 271, "symmetry": "A″", "area_percent_of_strongest": 6, "kinetic_energy_and_motion": "F 42%, O 37%, Mo 20%"}, {"frequency_cm-1": 308, "symmetry": "A′", "area_percent_of_strongest": 4, "kinetic_energy_and_motion": "F 70%, O 21%"}, {"frequency_cm-1": 320, "symmetry": "A″", "area_percent_of_strongest": 3, "kinetic_energy_and_motion": "O 59%, F 26%"}, {"frequency_cm-1": 329, "symmetry": "A′", "area_percent_of_strongest": 4, "kinetic_energy_and_motion": "F 70%, O 21%"}, {"frequency_cm-1": 331, "symmetry": "A″", "area_percent_of_strongest": 1, "kinetic_energy_and_motion": "F 85%"}, {"frequency_cm-1": 361, "symmetry": "A″", "area_percent_of_strongest": 4, "kinetic_energy_and_motion": "F 76%, O 22%"}, {"frequency_cm-1": 388, "symmetry": "A′", "area_percent_of_strongest": 4, "kinetic_energy_and_motion": "O 56%, F 41%"}, {"frequency_cm-1": 393, "symmetry": "A′", "area_percent_of_strongest": 10, "kinetic_energy_and_motion": "O 78%, F 18%"}, {"frequency_cm-1": 397, "symmetry": "A″", "area_percent_of_strongest": 4, "kinetic_energy_and_motion": "O 53%, F 44%"}, {"frequency_cm-1": 404, "symmetry": "A″", "area_percent_of_strongest": "<1", "kinetic_energy_and_motion": "O 67%, F 26%"}, {"frequency_cm-1": 419, "symmetry": "A″", "area_percent_of_strongest": 6, "kinetic_energy_and_motion": "O 46%, F 44%"}, {"frequency_cm-1": 429, "symmetry": "A′", "area_percent_of_strongest": 4, "kinetic_energy_and_motion": "F 54%, O 35%"}, {"frequency_cm-1": 449, "symmetry": "A′", "area_percent_of_strongest": 2, "kinetic_energy_and_motion": "O 61%, F 28%"}, {"frequency_cm-1": 488, "symmetry": "A″", "area_percent_of_strongest": 10, "kinetic_energy_and_motion": "O 53%, Mo 44%"}, {"frequency_cm-1": 642, "symmetry": "A′", "area_percent_of_strongest": 89, "kinetic_energy_and_motion": "O 93%; stretches Mo–O"}, {"frequency_cm-1": 817, "symmetry": "A″", "area_percent_of_strongest": 3, "kinetic_energy_and_motion": "O 84%, Mo 16%; stretches Mo–O"}, {"frequency_cm-1": 848, "symmetry": "A′", "area_percent_of_strongest": 7, "kinetic_energy_and_motion": "O 82%, Mo 17%; stretches Mo–O"}, {"frequency_cm-1": 878, "symmetry": "A″", "area_percent_of_strongest": 12, "kinetic_energy_and_motion": "O 84%, Mo 16%; stretches Mo–O"}, {"frequency_cm-1": 928, "symmetry": "A′", "area_percent_of_strongest": 100, "kinetic_energy_and_motion": "O 90%; stretches Mo–O"}, {"frequency_cm-1": 948, "symmetry": "A″", "area_percent_of_strongest": 2, "kinetic_energy_and_motion": "O 95%; stretches Mo–O"}], "optical_modes_by_where_symmetry_allows_them": {"Raman and infrared": "28A′ + 29A″"}, "mean_electronic_permittivity": 3.1}, "structure": {"cell": {"a": 11.421, "b": 9.428, "c": 7.198, "beta": 126.12}, "sites": [["Ba", "4a", 0, 0.1163, 0], ["Ba", "4a", 0.2072, 0.3214, 0.6803], ["Mo", "4a", 0.3839, 0.0343, 0.5581], ["O", "4a", 0.0587, 0.4085, 0.1787], ["O", "4a", 0.2834, 0.1823, 0.394], ["O", "4a", 0.3688, 0.061, 0.795], ["F", "4a", 0.0011, 0.1519, 0.3771], ["F", "4a", 0.1858, 0.0817, 0.8896], ["F", "4a", 0.3176, 0.464, 0.059], ["F", "4a", 0.4613, 0.1675, 0.1899]], "relaxed_in": "r²SCAN", "starting_structure": "a calculated one from the Materials Project"}, "ground_state": {"method": "r²SCAN", "program": "dft", "energy_above_hull_meV_per_atom": 0, "magnetic_order": "none"}, "notes_on_the_results": {"notes": ["The line at 642 cm⁻¹ is 89% as strong as the strongest, so a small error could make them change places.", "In the vibration at 928 cm⁻¹, with the largest move of an atom taken as 0.1 Å, the first-order changes of length include −0.01 to +0.11 Å for Mo–O (1.73 to 2.01 Å long, and changing most at 1.73) and −0.04 to 0.00 Å for Ba–O (2.84 to 3.35 Å long, and changing most at 3.06).", "For the three strongest lines, the sites with at least 15% of the kinetic energy are: O1 (66%) and O2 (23%) in the A′ line at 928 cm⁻¹; O3 (89%) in the A′ line at 642 cm⁻¹; O2 (28%), F1 (17%) and F3 (17%) in the A′ line at 214 cm⁻¹. An element's sites are numbered in the structure's order."]}, "run_times": {"this_property": ["r²SCAN DFPT Γ-point phonons, permittivity and Born charges with their ground state (20 atoms, 32 k-points, further k-points of its own for the field's response): 86 s on 16 vCPUs (Intel Xeon).", "r²SCAN DFPT Raman tensors and χ⁽²⁾ with their ground state (20 atoms, 3×3×3 k-mesh, 4×4×4 k-mesh for the density and further k-points of its own for the field's response): 91 s on 16 vCPUs (AMD EPYC).", "Together these used 47 vCPU-minutes."]}}